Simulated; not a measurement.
{"formula": "Hf3Zr2Mn", "space_group": "Cmmm", "property": "Bader charges", "method": {"name": "r²SCAN, with Bader's analysis of the density", "program": "our DFT code", "known_error": "In our tests on over 100 crystals, our DFT code's and VASP's mean charges of an element differed by 0.01 e in the median, and by about 0.3 e at most, in perchlorates, where our DFT code's match a calculation with all the electrons."}, "notes": ["Sites are numbered by element in the order of the structure's list, and are given only where an element's atoms differ by 0.05 e or more.", "A Bader charge is not an oxidation state: in a salt it's usually smaller, and in an alloy it also counts how the atoms share the space.", "Our own script averages the atoms' charges, and gives any maximum of the density on a bond between two like atoms of a non-metal or metalloid to those atoms.", "Electrons between the atoms, as in an electride, count as an atom's unless the density has a maximum there.", "The values leave out spin–orbit coupling."], "values": {"mean_charges_e": {"Hf": 0.35, "Zr": 0.32, "Mn": -1.7}, "charges_of_unlike_sites_e": {"Hf1": 0.9, "Hf2": 0.08}, "mean_basin_volumes_Å3": {"Hf": 20.1, "Zr": 20.9, "Mn": 20.8}}, "structure": {"cell": {"a": 4.885, "b": 15.39, "c": 3.273}, "sites": [["Hf", "2a", 0, 0, 0], ["Hf", "4i", 0, 0.3705, 0], ["Zr", "4j", 0, 0.1835, 0.5], ["Mn", "2c", 0.5, 0, 0.5]], "relaxed_in": "r²SCAN", "starting_structure": "a calculated one from the Alexandria database"}, "ground_state": {"method": "r²SCAN", "program": "our DFT code", "energy_above_hull_meV_per_atom": 90, "magnetic_order": "none"}, "run_times": {"this_property": ["Our DFT code, r²SCAN single point with Bader charges (6 atoms, 720 k-points): 57 s on 4 vCPUs (AMD EPYC)."]}}